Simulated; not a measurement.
{"film": "amorphous Ga–Zn oxide (Ga:Zn = 2:1)", "defect": "one added F", "series": "Added F atoms in amorphous Ga–Zn oxide (Ga:Zn = 2:1), from site to site", "method": "Plane-wave PAW DFT in our DFT code, at the one k-point (¼, ¼, ¼) and at the film's own fixed lattice. r²SCAN found the structures, with the middle of a smooth cutoff at 330 eV in the searches and then at 540 eV. HSE06, DD-PBE0 and HISS are single points at those structures, at 510 eV. DD-PBE0 has 1/ε∞ = 0.313 of exact exchange, by the film's calculated ε∞, and HISS is a double range-separated hybrid. An even number of electrons was relaxed without spin, and then tested for a lower magnetic state in r²SCAN, but not in the hybrids. \"HSE06, relaxed\" is no single point, but has each structure converged again in HSE06. At each charge DFT relaxed starting structures about the site. Where a first round of those gave a form of the wanted sort, with an even number of electrons, a learned potential proposed more. The lowest form of that sort was taken, which needn't be the lowest in the cell. Where hops were searched, it then settled, step by step, into any lower minimum that it reaches with its charge kept, either over less than 0.2 eV or, if that minimum is no hop away, by a way no higher than its lowest hop. The film wasn't annealed about it. Only the ion F⁻ was searched, between the film's atoms or in the place of an O that it pushes out. The first starts lay within about 3.5 Å of the chosen O, and were followed wherever they relaxed to. A formation energy has the Fermi level at the same method's conduction edge, counts F from ½F₂ at rest, and has Kumagai and Oba's correction for a charge's images. The edges are from a 2×2×2 mesh through Γ. Electrons that spread over more than a quarter of the atoms are the band's, and give no value. Atoms' charges and spins, lengths and harmonic wavenumbers are r²SCAN's, the last with all but the defect's own atoms held. A free energy adds the ideal gases, those atoms' modes and an O₂'s spin states, less the chosen O's three modes for each O of the film that those atoms include or replace, and no other change in the film's vibrations or edges. To see whether the glass itself had relaxed, each of r²SCAN's forms was undone and relaxed, which can miss a gain. A form one hop away wasn't, and may include one. It's the end of a hop that was recorded, and others may end lower. In, Ga and Zn count as bonded to O, F or N within 2.65, 2.35 and 2.5 Å, and to Cl within 0.35 more. Two anions are bonded within 2.1 Å, or 2.3 with Cl. A metal's count of O leaves out an added O₂. Its bond to O is broken or made if it passes that length by 0.15 Å on both sides. Coordinates are in Å from the middle of the defect's anions, or from the O that has most of a lone hole, as are a form's distances to the chosen site and to other forms. The film's change leaves out any atom that is added or taken out, with its bonds.", "film's_making": "The film is modelled by 8 cubic, periodic and stoichiometric cells of 168 atoms, with no surface and no hydrogen of their own. A learned potential cooled each from a melt, at 10 K/ps from 1,900 to 700 K, at no pressure. r²SCAN relaxed the cells to zero pressure, though a cube keeps a shear stress of about 1 GPa, and aged them: it put a vacancy (neutral, and +2) or a proton at each O, or a hydride beside each metal atom, relaxed, undid that and relaxed again, and kept any form that was over 0.04 eV lower with no O–O or metal–metal bond. A wider search can still find lower ones. A sputtered or ALD film isn't made so, and its structure may differ.", "known_errors": "At 30 sites of ten such defects in three compositions, r²SCAN's search was repeated with up to twice the starts and other random shakes. Of their 55 forms, 51 kept their energy within 0.05 eV. The other four differed by 0.3 to 0.5 eV (20 to 35% of r²SCAN's mean gap), two each way, so a search can miss a lower form. In cells four times as large, relaxed again in r²SCAN at the lower cutoff and with no new search, 55 formation energies moved by 0.13 eV, and 39 levels by 0.12 (root mean squares; both about 9% of that gap). Those of charged added O, of two holes and of two trapped electrons moved by up to 0.5. At the same structures, 16 r²SCAN levels differed in VASP by 0.04 eV, and 47 formation energies by 0.08 (root mean squares; 3 and 6% of that gap).", "lab_check": "No energy or level of this defect in an amorphous film was compared with a measurement, so those and their trends with composition are unchecked. In crystals, the enthalpies of making ZnF₂ and GaF₃ from their metals' oxides and F₂, with O₂ given off, were compared with measured ones, at 298 K and with r²SCAN's harmonic modes. HSE06's were 2.5% off (0.05 eV for each F; a root mean square), within our bar of 0.2 eV, r²SCAN's and DD-PBE0's 3%, and HISS's 6%. HSE06's gap of amorphous InGaZnO₄ is 21% under measured ones, and DD-PBE0's and HISS's are 8 to 9% over.", "cell": {"atoms": "Ga48 Zn24 O96", "side_Å": 12.69, "film's_density_g/cm³": 5.08}, "site": "cell 3, site 167, an O that was chosen at random, apart from its cell's others", "cell's_gap_eV": {"r²SCAN": 1.63, "HSE06": 2.83, "DD-PBE0": 4.18, "HISS": 3.8, "HSE06, relaxed": 2.89}, "calculated_static_permittivity_in_the_correction": 10.4, "charges": [{"charge": "−1", "starting_structures": "45", "it_is": "a fluoride ion", "its_anions": [{"atom": "F", "its_metals_(and_how_many_O_each_has)": "Ga at 1.84 Å (3 O), Ga at 2.22 Å (4 O)", "Bader_charge_e": -0.8}], "from_the_chosen_site_Å": 4.81, "film's_change": {"furthest_move": "O by 0.99 Å", "move_over_0.5_Å": "3 O, 1 Ga and 1 Zn", "bonds_broken": "1 Ga–O and 2 Zn–O", "bonds_made": "1 Ga–O and 1 Zn–O"}, "atoms_within_3.5_Å_xyz": "F 0.00 0.00 0.00; Ga 1.70 -0.44 -0.54; Ga -0.47 1.31 1.73; O -1.52 -0.21 1.96; Ga -2.51 -0.73 0.55; O 1.17 2.00 1.35; O 1.65 0.66 -2.03; O -2.56 0.75 -0.48; O 2.74 -0.61 0.93; O 1.69 -2.16 -1.20; O -2.07 -2.41 0.06; Ga 0.93 2.35 -2.18; O -1.01 -2.15 -2.40; O -1.69 2.69 1.45", "its_own_atoms'_wavenumbers_cm⁻¹": [500, 220, 173], "formation_energy_eV": {"r²SCAN": -3.37, "HSE06": -3.37, "DD-PBE0": -3.94, "HISS": -3.87, "HSE06, relaxed": -3.39}, "of_which_the_images'_correction_in_r²SCAN_eV": 0.12, "to_add_for_a_free_energy_eV": {"against": "1 bar of F₂", "100 °C": 0.32}}], "note_on_the_runs": "A run of rough relaxations has up to four, with the time of all and the steps of the longest.", "run_times": ["rough r²SCAN relaxations of a search, in our DFT code, 14 runs (168 to 169 atoms): 66 to 1,117 s each on 4 vCPUs (AMD EPYC, Intel Xeon).", "relaxations with a learned potential, and not DFT (169 atoms): 5 s on one shared H100.", "r²SCAN relaxation and single point, in our DFT code, 2 runs (168 to 169 atoms): 400 to 594 s each on 8 vCPUs (Intel Xeon).", "single points in HSE06, DD-PBE0, HISS, with the search for lower states, in our DFT code, 2 runs (168 to 169 atoms): 39 to 54 s each on one H100.", "HSE06 relaxation and single point, in our DFT code, 2 runs (168 to 169 atoms): 20 to 25 s each on one H100.", "r²SCAN force constants by finite differences, in our DFT code, 2 runs (168 to 169 atoms): 181 to 186 s each on 8 vCPUs (AMD EPYC).", "the molecule F₂ in each method, with its modes, in our DFT code (2 atoms): 292 s on 8 vCPUs (AMD EPYC).", "single points in r²SCAN, HSE06, DD-PBE0, HISS, with the search for lower states, in our DFT code (168 atoms): 125 s on one H100.", "single points in HSE06, with the search for lower states, in our DFT code (168 atoms): 35 s on one H100."]}